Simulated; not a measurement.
{"formula": "Sc2GaVO6", "space_group": "R3", "property": "refractive index and optical absorption", "method": {"name": "r²SCAN+U by independent particles, moved to HSE06's gap, without excitons, local fields, phonons or spin–orbit coupling", "program": "dft", "known_error": "We have no test on magnets, and in our tests on 54 other crystals with direct gaps over 1.2 eV, it missed the refractive index measured below the gap by 3% on average."}, "notes": ["In a magnet one shift for all transitions is crude, and those within an ion's own shell, which colour many such crystals, are missing.", "The onsets share the error of HSE06's gap. In our tests on seven magnetic oxides of Ti or V, HSE06's gap was 0.9 to 2.2 eV wider than the measured one.", "The remaining notes are on the crystal's structure and ground state.", "In our tests on oxides, the gap in r²SCAN with a U missed measured ones by 0.5 eV on average, and was about as often too wide as too narrow.", "r²SCAN+U can choose the wrong magnetic order, or give one to a crystal that really has none."], "caution": "Some of these results are doubtful; see the notes after them.", "values": {"refractive_index_at_long_wavelengths": 2.03, "electronic_permittivity": 4.11, "refractive_index_at_589_nm": 2.07, "refractive_index_at_589_nm_by_polarisation": {"across c": 2.09, "along c": 2.03}, "birefringence_at_long_wavelengths": 0.057, "birefringence_at_589_nm": 0.061, "abbe_number": 34, "onset_of_direct_absorption_at_1_per_μm_eV": 3.2, "onset_above_band_gap_eV": 0.06, "onset_of_direct_absorption_at_10_per_μm_eV": 5.36, "direct_absorption_at_589_nm_per_μm": 0, "efficiency_of_an_ideal_solar_cell_0.5_μm_thick_by_direct_absorption_percent": 1.2}, "structure": {"cell": {"a": 5.184, "c": 13.832}, "sites": [["Sc", "3a", 0, 0, 0], ["Sc", "3a", 0, 0, 0.4965], ["Ga", "3a", 0, 0, 0.2111], ["V", "3a", 0, 0, 0.7082], ["O", "9b", 0.0447, 0.3528, 0.2752], ["O", "9b", 0.0463, 0.6887, 0.7763]], "relaxed_in": "r²SCAN+U (U = 1 eV on V)", "starting_structure": "a calculated one from the Alexandria database"}, "ground_state": {"method": "r²SCAN+U", "program": "dft", "energy_above_hull_meV_per_atom": 52, "magnetic_order": "antiferromagnetic"}, "notes_on_the_results": {"notes": ["Every transition is moved up by 1.56 eV, which makes the least direct gap 3.20 eV, as in HSE06. The band gap in HSE06 is 3.14 eV, and without phonons nothing is absorbed between the two.", "The transition across r²SCAN+U's least direct gap is forbidden or nearly so: its Kane energy 2|p|²/m is under 0.01 eV. No transition at that point up to 3.0 eV higher has a mean Kane energy of 1 eV.", "Some polarisation reaches 1 per μm at 3.20 eV, but from 3.50 to 4.15 eV none does, and only at 4.25 eV do they all. By axis, it is first reached at 3.20 eV across c and 3.23 eV along c. In between, the strongest absorption falls back to 0.00 per μm, at 3.66 eV.", "Up to 10 eV, the mean ε₂, smoothed by 0.1 eV, has peaks of 0.15 at 4.3 eV, 1.6 at 5.5 eV and 6.3 at 8.4 eV.", "Sunlight (AM1.5G) offers 1.2 mA/cm² above the band gap of 3.14 eV, of which a film 500 nm thick on a mirror, with no reflection at its front, absorbs 0.5 by direct transitions. With only the radiative loss of a perfect absorber with that gap, a film's efficiency would be 1.2%.", "The order of its spins splits polarisations that the given structure makes alike, so the spread of the onsets is unsure, and the birefringence may owe something to that order.", "A weaker band lies below the main absorption, and the onset at 1 per μm may be either's."]}, "run_times": {"this_property": ["HSE06 single point (20 atoms, 32 k-points, spin-polarised): 47 s on 16 vCPUs (AMD EPYC).", "r²SCAN+U single point with independent-particle optics, 2 runs (20 atoms, 216 k-points, spin-polarised): 2.7 min (1 k-point for the optics, 57 empty bands) and 2.0 h (81 empty bands, k·p interpolation between the k-points) on 16 vCPUs (AMD EPYC).", "Together these used 32 vCPU-hours."]}}